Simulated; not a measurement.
{"formula": "Mn2CoSb", "space_group": "Imm2", "property": "magnetocrystalline anisotropy and orbital moments", "method": {"name": "r²SCAN with spin–orbit coupling, in the projected form, by second variation, summed by tetrahedra", "program": "dft", "known_error": "On 20 ferromagnetic metals in our tests, given their measured structures and orders, it had the measured easy direction for 16 and the anisotropy constant within a factor of two for 10, but another order can reverse its sign. r²SCAN has no unique form for spins that can tilt. On 60 random magnets with small cells, in the DFT code but with smearing, older PAW data and coarser k-meshes, the spin–orbit part in its multicollinear form, which we trust less, differed from the projected form's by a median of 21%, and had the other sign for 6. In the projected form, second variation came within 10% of self-consistent runs for 56 of the 58 of those that had both."}, "notes": ["These values belong to the calculated collinear order, which may well not be the real one, and another order would have others.", "The remaining notes are on the crystal's structure and ground state.", "r²SCAN puts the magnetic metals Cr, Fe and Co too low in energy beside many of their compounds, so one that has been made can seem unstable, most of all where that element is among its competing phases.", "r²SCAN can give a metal moments that are too large, or that the real one lacks, and can choose the wrong order.", "r²SCAN's large moments on Mn made several metals' volumes over 5% too large in our tests."], "caution": "The crystal's structure or ground state is in some doubt; see the notes after the results.", "structure": {"cell": {"a": 3.857, "b": 3.98, "c": 7.893}, "sites": [["Mn", "2a", 0, 0, 0], ["Mn", "2b", 0, 0.5, 0.2524], ["Co", "2a", 0, 0, 0.5149], ["Sb", "2b", 0, 0.5, 0.7556]], "relaxed_in": "r²SCAN", "starting_structure": "a calculated one from the Materials Project"}, "values": {"anisotropy_constant_MJ_per_m3": 0.53, "anisotropy_energy_meV_per_magnetic_atom": 0.067, "easy_axis": "b", "hard_axis": "c", "direction_is_clear_of_the_k_point_error": true, "orbital_moments_μB": {"spins along b": {"Mn1": 0.019, "Mn2": 0.025, "Co": 0.085, "Sb": 0.003}, "spins along a": {"Mn1": 0.027, "Mn2": 0.014, "Co": 0.083, "Sb": 0.003}}}, "ground_state": {"method": "r²SCAN", "program": "dft", "energy_above_hull_meV_per_atom": 215, "magnetic_order": "antiferromagnetic", "kind_of_order_is_decided_in_this_method": false}, "notes_on_the_results": {"notes": ["In the calculated order, spins are parallel out to 2.69 Å, and opposed in all of the Mn1–Mn2 pairs at 2.75 Å and in none of the Co–Mn1 pairs at 2.77 Å. An element's sites are numbered as they come in the structure. The real crystal's pattern can be another.", "Spin–orbit coupling is added to the collinear state by second variation. In r²SCAN the spin moments within atomic spheres are Mn1 ±3.64, Mn2 ±3.74, Co ±1.75 μB. The magnetic atoms are taken to be those of Mn1, Mn2 and Co.", "The easiest direction is b. Spins along a cost 0.067 meV per magnetic atom more, and along c, the hardest, 0.100. The barrier between the first two is K = 0.53 MJ/m³, to within about 0.03 from the k-points and how they are summed.", "In meV per magnetic atom, the energy along a less that along b is made of +0.0335 from spin–orbit coupling in second variation with smearing, +0.0057 from removing the smearing and +0.0280 from the dipolar fields between the atoms (without a sample's shape). Half the change in each element's spin–orbit energy is Mn +0.0367, Co −0.0002, Sb −0.0021. That splits what two elements cause together equally between them, and would add up to the first part if second order were exact.", "Orbital moments are means over a site's atoms, projected on orthogonalised (Löwdin) atomic orbitals, in second variation, and positive where parallel to the atom's spin.", "The dipolar part is summed over the spin density of the run without spin–orbit coupling. It leaves out each atom's field on itself, taking an atom to be all the points that lie nearest to it. With touching spheres as the atoms, it would be +0.0286 meV per magnetic atom, in place of +0.0280.", "In its projected form, r²SCAN sees the spin density only along the direction that is being tested, so a tilt of the spins away from that direction has no exchange field.", "The finest k-mesh has 3,920 points. The directions' energies are summed on it by tetrahedra, which have no smearing but converge more slowly with the k-mesh. The density, the spin and orbital moments and the elements' shares have a Gaussian smearing of 0.1 eV. The PAW data and the cutoff, of 561 eV, are the defaults of the DFT code.", "The anisotropy is for 0 K, and includes the dipolar energy. We haven't tested the orbital moments against measurements. The anisotropy belongs to the distorted crystal, and can be quite different in space group F-43m, with which the relaxation began.", "The remaining notes are on the crystal's structure and ground state.", "The crystal's relaxation began in space group F-43m with 4 atoms in the primitive cell, and didn't keep that symmetry.", "Against the structure on which the magnetic orders were first compared, the lowest one's relaxation strains the crystal by up to 23.7% and shifts atoms by up to 0.06 Å."]}, "run_times": {"this_property": ["r²SCAN single point (8 atoms, 490 k-points, spin-polarised): 28 s on 4 vCPUs (Intel Xeon).", "NumPy and SciPy, dipolar sum over the spin density: 2 s on 4 vCPUs (Intel Xeon).", "r²SCAN single point with force-theorem magnetic anisotropy, continued from the converged state (8 atoms, 490 k-points, 3,920-point k-mesh for the non-self-consistent bands, spin-polarised): 7.5 min on 4 vCPUs (Intel Xeon).", "Together these used 32 vCPU-minutes."]}}